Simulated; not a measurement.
{"formula": "W2SeS3", "space_group": "Pm", "property": "point defect", "of": {"defect": "S on Se's site"}, "method": {"name": "HSE06 supercell at one k-point, with the atoms held where r²SCAN+rVV10 left them after a search in PBEsol, and corrected for its size", "program": "VASP 6.6.1, with our DFT code for the band gap and the permittivities, and pydefect 0.10.1 for the correction", "known_error": "This sort of defect wasn't checked systematically, but donors' levels deeper than 0.1 eV were 0.3 eV from measured ones on average, and anion vacancies' 0.5 eV."}, "notes": ["Charges from +2 to −2 were calculated, in a supercell of 48 atoms whose images lie 9.7 Å apart. There, at one mean-value k-point, away from Γ, VASP relaxed 13 defect structures with PBEsol, and then, with r²SCAN+rVV10, the best at each charge that the defect held. A relaxation stops, often at its first step in the second functional, once it is predicted to gain under 4 meV more in the first or 8 meV in the second, and that gain is counted. One that runs out of steps may have up to 50 meV left. The size correction (after Kumagai and Oba) uses a static permittivity of 5.7 to 13.7 by axis.", "An electron that might trap itself beside it wasn't sought. Only the nearest neighbours are listed, so longer bonds may be left out.", "The remaining notes are on the crystal's structure and ground state.", "The gap in r²SCAN+rVV10 is typically 20 to 30% too narrow, by our tests.", "With spin–orbit coupling a gap in r²SCAN+rVV10 is usually too narrow, so it needn't be nearer the real one than the gap without."], "caution": "The crystal's structure or ground state is in some doubt; see the notes after the results.", "structure": {"cell": {"a": 5.544, "b": 3.204, "c": 7.343, "beta": 120.31}, "sites": [["W", "1a", 0, 0, 0], ["W", "1b", 0.4943, 0.5, 0.9994], ["Se", "1a", 0.8442, 0, 0.2696], ["S", "1a", 0.5032, 0, 0.758], ["S", "1b", -0.0016, 0.5, 0.7539], ["S", "1b", 0.3274, 0.5, 0.2443]], "relaxed_in": "r²SCAN+rVV10", "starting_structure": "a calculated one from the Open Quantum Materials Database"}, "values": {"host_band_gap_eV": 1.54, "stable_charges": [0], "transition_levels": []}, "ground_state": {"method": "r²SCAN+rVV10", "program": "our DFT code", "energy_above_hull_meV_per_atom": 3, "magnetic_order": "none"}, "notes_on_the_results": {"notes": ["VASP then ran HSE06 on one of the defect's structures and on the perfect cell, with the atoms held. Those are the states that were stable in r²SCAN or might become so, and the hybrid hasn't tested any other charge. The valence-band top is the perfect cell's highest level, moved by r²SCAN's step from its k-point to the true top, and the gap of 1.5 eV is HSE06's by our DFT code. These values leave out spin–orbit coupling, which narrows the ground state's gap by 0.13 eV.", "The defect is neutral at every Fermi level, with no level found in the gap. No positive state was found to be stable in the gap. No negative state was found to be stable in the gap.", "Counting from the valence-band top, the study from r²SCAN+rVV10's energies, in the same gap, has no level in the gap.", "At a charge of 0, it has 3 W at 2.40 Å, where Se had 3 W at 2.53 Å.", "The remaining notes are on the crystal's structure and ground state.", "The crystal's relaxation moved far from the starting structure."]}, "run_times": {"this_property": ["Our DFT code, r²SCAN single point, 2 runs (6 atoms): 7 s (72 k-points) and 13 s (320 k-points) on 4 vCPUs (AMD EPYC).", "Our DFT code, r²SCAN single point with band energies, 3 runs (6 atoms): from 6 s (180 k-points, bands at 4 k-points) to 18 s (72 k-points, bands at 165 k-points) on 4 vCPUs (AMD EPYC), summing to 33 s.", "Our DFT code, HSE06 single point with band energies (6 atoms, 144 k-points, bands at 3 k-points): 67 s on 16 vCPUs (AMD EPYC).", "Our DFT code, r²SCAN DFPT Γ-point phonons, permittivity and Born charges with their ground state (6 atoms, 140 k-points, further k-points of its own for the field's response): 30 s on 16 vCPUs (AMD EPYC).", "pydefect, finite-size charge corrections, 12 runs: 2 to 3 s each on 4 vCPUs (AMD EPYC), summing to 31 s.", "Its runs, timed or not, include those on the perfect crystal, and the semilocal search for the defect's structures."]}}